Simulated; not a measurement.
{"formula": "YMn6Ge6", "space_group": "P6/mmm", "property": "vacancy", "of": {"defect": "Ge vacancy", "site": ["Ge", "2d", "1/3", "2/3", 0.5], "charge": 0}, "method": {"name": "r²SCAN supercell, relaxed in a fixed cell", "program": "dft", "known_error": "In 25 pure metals the vacancy's energy was 0.3 eV from the measured one on average and up to 1.1 eV off; no alloy or metallic compound was checked, and of magnetic compounds only two oxides, whose O vacancies were 0.3 and 0.9 eV too high."}, "notes": ["It is in an antiferromagnetic supercell of 104 atoms that repeats every 10.4 Å.", "An element's sites are numbered in the order in which the structure lists them.", "The remaining notes are on the crystal's structure and ground state.", "r²SCAN can give a metal moments that are too large, or that the real one lacks, and can choose the wrong order."], "caution": "Some of these results are doubtful; see the notes after them.", "values": {"formation_energy_with_its_atom_put_in_its_element_eV": 2.33, "the_same_with_no_atom_moved_eV": 2.4, "element_as": "Ge (space group Fd-3m)", "change_of_net_moment_muB": 2.7}, "structure": {"cell": {"a": 5.183, "c": 8.145}, "sites": [["Y", "1a", 0, 0, 0], ["Mn", "6i", 0.5, 0, 0.2517], ["Ge", "2c", "1/3", "2/3", 0], ["Ge", "2d", "1/3", "2/3", 0.5], ["Ge", "2e", 0, 0, 0.3448]], "relaxed_in": "r²SCAN", "starting_structure": "a calculated one from the Materials Project"}, "ground_state": {"method": "r²SCAN", "program": "dft", "energy_above_hull_meV_per_atom": 36, "magnetic_order": "antiferromagnetic"}, "notes_on_the_results": {"notes": ["Of the sites that DFT relaxed, the cheapest is Ge2.", "Relaxing moves the nearest atoms: 6 Mn by 0.03 Å inwards; 3 Ge by under 0.01 Å.", "A learned potential (PET-OMat) gave DFT its first guesses, and found no other low minimum by pushing the atoms around this vacancy. Also relaxed: Ge3, 0.15 eV higher (its largest move is Ge's 0.24 Å); Ge1, 0.47 eV higher (its largest move is Y's 0.08 Å). Part of that comparison is only on the relaxation's coarser k-points.", "The crystal lies above a mixture that has elemental Ge, so Ge's chemical potential in it may be above the element's, which would raise the energy by as much."]}, "run_times": {"this_property": ["The learned potential PET-OMat, relaxations of a supercell with a vacancy (103 atoms, 3 defect positions): 89 s on 16 vCPUs (AMD EPYC).", "r²SCAN relaxation in a fixed cell, 4 runs (18 k-points, spin-polarised): from 1.9 min to 4.3 min (both of those: 103 atoms, 5 steps) on 16 vCPUs, summing to 13 min.", "r²SCAN single point, 6 runs (spin-polarised): from 66 s (26 atoms, 576 k-points) to 16 min (103 atoms, 144 k-points) on 16 vCPUs, summing to 36 min.", "r²SCAN single point (26 atoms, 72 k-points, spin-polarised): 64 s on 4 vCPUs (Intel Xeon).", "Together these used 13 vCPU-hours.", "Its runs, timed or not, include those on the perfect crystal, but not any shared ones behind its element's energy."]}}